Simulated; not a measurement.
{"formula": "Ca12Al14O33", "space_group": "I-4", "property": "the optical frequencies, with the atoms that move in each", "method": {"name": "lattice dynamics at Γ, starting from the crystal as relaxed in optB86b-vdW", "program": "VASP 6.6.1", "run_in": "optB86b-vdW", "as_run": ["VASP calculated the vibrations at Γ from displacements in optB86b-vdW, for the relaxed crystal."], "in_general": "The harmonic frequencies at the zone centre of the primitive cell are calculated in the ground state's own method and magnetic order, for a metal or an insulator. They leave out the longitudinal shift, anharmonicity and the rest of the zone, so they can't show that a crystal is stable. Against 15 or more crystals' measurements, r²SCAN's and HSE06's highest frequency was typically 2 or 3% off, more if soft. Our DFT code gives the force constants, or VASP the forces on displaced atoms, from which our own scripts take them. The scripts impose the crystal's symmetry and the acoustic sum rule, and find the modes.", "caveats": ["The real crystal has an extra oxide ion in a sixth of its cages, at random. This is an ordered model of it."]}, "notes": ["VASP calculated the vibrations at Γ from displacements in optB86b-vdW, for the relaxed crystal."], "structure": {"cell": {"a": 12.035, "c": 11.934}, "sites": [["Ca", "4e", 0, 0, 0.3217], ["Ca", "4f", 0, 0.5, 0.5145], ["Ca", "8g", 0.1114, 0.2471, 0.1226], ["Ca", "8g", 0.1352, 0.7542, 0.6232], ["Al", "2a", 0, 0, 0], ["Al", "2c", 0, 0.5, 0.25], ["Al", "8g", 0.0164, 0.7691, 0.8568], ["Al", "8g", 0.0181, 0.7305, 0.3924], ["Al", "8g", 0.1259, 0.2504, 0.6259], ["O", "2b", 0, 0, 0.5], ["O", "8g", 0.0352, 0.1902, 0.7231], ["O", "8g", 0.0369, 0.3091, 0.5254], ["O", "8g", 0.0592, 0.5968, 0.3414], ["O", "8g", 0.0611, 0.893, 0.9214], ["O", "8g", 0.0679, 0.3187, 0.9366], ["O", "8g", 0.0695, 0.1934, 0.3064], ["O", "8g", 0.1474, 0.7112, 0.8143], ["O", "8g", 0.1539, 0.7792, 0.4285]], "relaxed_in": "optB86b-vdW", "starting_structure": "a calculated one from the Alexandria database"}, "values": {"lowest_optical_vibration_at_Γ_in_cm⁻¹": 30, "highest_vibration_at_Γ_without_the_longitudinal_shift_in_cm⁻¹": 911}, "notes_on_the_results": {"notes": ["Optical vibrations at Γ in cm⁻¹, each with the element that has the largest share of its kinetic energy: 30 (×2, 74% O), 68 (×2, 80% O), 71 (71% Ca), 98 (48% O), 117 (×2, 53% O), 131 (58% O), 132 (×2, 48% Ca), 137 (54% Ca), 142 (68% Ca), 147 (×2, 46% O), 151 (45% Ca), 151 (47% Ca), 153 (×2, 66% Ca), 154 (43% O), 156 (53% Ca), 164 (×2, 73% Ca), 165 (67% Ca), 169 (45% Ca), 172 (×2, 48% Ca), 174 (53% Ca), 176 (55% Ca), 179 (59% Ca), 181 (×2, 46% Ca), 181 (68% Ca), 182 (49% Ca), 188 (×2, 58% Ca), 199 (54% O), 201 (×2, 67% Ca), 201 (53% O), 208 (×2, 47% O), 214 (49% Ca), 216 (×2, 50% O), 227 (49% O), 230 (×2, 48% O), 232 (50% O), 233 (71% O), 241 (63% Ca), 242 (67% O), 244 (44% O), 245 (×2, 52% Ca), 255 (67% Ca), 255 (×2, 60% O), 259 (49% O), 259 (×2, 56% Ca), 263 (61% O), 264 (57% O), 267 (64% O), 267 (×2, 59% O), 272 (68% O), 275 (×2, 57% O), 280 (44% O), 287 (58% O), 288 (×2, 58% O), 288 (64% O), 297 (69% O), 300 (×2, 62% O), 303 (76% O), 308 (78% O), 310 (×2, 66% O), 316 (80% O), 325 (88% O), 332 (×2, 55% O), 334 (69% O), 340 (50% O), 342 (×2, 45% O), 345 (46% O), 351 (×2, 50% O), 351 (60% O), 365 (68% O), 370 (×2, 75% O), 376 (76% O), 376 (78% O), 386 (×2, 61% O), 391 (79% O), 397 (66% O), 400 (75% O), 402 (×2, 74% O), 404 (70% O), 408 (×2, 75% O), 414 (74% O), 424 (75% O), 429 (×2, 77% O), 431 (76% O), 431 (82% O), 435 (59% O), 443 (×2, 58% O), 494 (×2, 58% O), 503 (63% O), 506 (70% O), 509 (62% O), 529 (62% O), 549 (70% O), 560 (×2, 62% O), 561 (63% O), 565 (54% Al), 575 (×2, 50% Al), 582 (63% O), 592 (×2, 63% Al), 594 (57% Al), 604 (×2, 67% Al), 606 (55% Al), 616 (62% Al), 618 (70% Al), 628 (55% Al), 637 (×2, 62% Al), 755 (72% O), 764 (×2, 58% O), 766 (59% O), 796 (62% O), 797 (×2, 65% O), 802 (75% O), 807 (×2, 72% O), 808 (74% O), 820 (×2, 74% O), 825 (74% O), 835 (72% O), 835 (55% O), 836 (×2, 73% O), 836 (71% O), 858 (79% O), 863 (84% O), 865 (85% O), 865 (×2, 77% O), 873 (85% O), 878 (×2, 80% O), 893 (81% O), 896 (76% O), 907 (×2, 75% O), 911 (74% O). In a polar crystal these are the transverse frequencies.", "Each element's frequency in cm⁻¹, if one of its atoms moved in every primitive cell, all in step, with the other atoms held, as a root mean square over sites and directions: Ca 230, Al 534 and O 511. The root mean square of all the frequencies at Γ, with the three acoustic ones as zero, is 474 cm⁻¹."]}, "run_times": {"this_calculation": ["VASP, optB86b-vdW forces in one displaced cell for Γ phonons, 90 runs (59 atoms, 3×3×3 k-mesh): 16 to 56 min each on 16 vCPUs, summing to 39 h."]}}